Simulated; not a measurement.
{"material": "amorphous SiO₂/largely crystalline HfO₂ with an oxide layer of 50% Na and 50% Zr", "family": "dipole layers between amorphous silica and largely crystalline hafnia", "design": {"dopant": "Zr", "codopant": "Na", "share": 50}, "added_cations_1e14_per_cm2": {"Na": 3.63, "Zr": 3.63}, "method": "Learned potentials made this structure. NEP89 quenched the two films, and PET-MAD relaxed them, and then, with every mass set to 25 u, melted the middle of the stack at 5000 K, held it at 3200 K for 4.5 ps, cooled it to 1400 K in 9 ps and then to 100 K, and relaxed it. r²SCAN at 500 eV (PAW, Γ point, dipole correction) then relaxed it for up to 12 steps, towards 0.12 eV/Å. Atoms tagged 0 stayed where the potentials put them, and those tagged 2 moved as one body. The undoped stacks' and crystalline oxides' values were calculated beforehand in the DFT code, with the same PAW files. A threshold shift is the vacuum step of a blank, which is the same stack with a layer of HfO₂, less this stack's.", "check_against_measurements": "This method missed its check: for six elements, differences between mean shifts were 0.32 V off, where 0.25 was allowed and predicting no change gives 0.44. That supports a large change's direction, and not its size. The other quantities are unchecked. No measured shift was compared for Na. No measured shift was compared for Zr.", "limits": "There is no silicon channel, gate metal or fixed charge, and the layer was put at the interface by hand. The potentials have no explicit long-range electrostatics. PET-MAD's energies favour large dipoles more than r²SCAN's do, so it probably exaggerates differences between layers. The slab's free faces can set its gap. The melt's height is fixed by an assumed volume for each oxide, which the added thickness mostly repeats.", "note": "This is one small glass. Its step scatters from glass to glass by 0.6 to 1.2 V, depending on the layer, so only the mean of many is a prediction. A state's shares are as the DFT code divides it among the atoms, and another division would give other shares.", "zero_of_the_shifts": "The blank only adds HfO₂ to HfO₂, which should shift nothing, yet its vacuum step lies 0.26 ± 0.05 V from that of the stack with no layer, for an unknown cause. So the zero of these shifts is unsure by about that much, and those from the blank were mostly more negative than the measured ones.", "threshold_shift_of_all_cells_V": {"mean": -0.966, "standard_error": 0.083, "cells": 127, "mean_from_the_stack_with_no_layer": -0.701}, "r2SCAN": {"vacuum_step_hafnia_less_silica_eV": -2.134, "slab_gap_eV": 4.009, "highest_filled_state_shares": {"Si": 0.02, "O": 0.95, "Hf": 0.0, "Na": 0.0, "Zr": 0.02}, "lowest_empty_state_shares": {"Si": 0.0, "O": 0.4, "Hf": 0.6, "Na": 0.0, "Zr": 0.0}, "threshold_shift_V": 0.66, "largest_force_left_eV_per_angstrom": 0.104, "dopants": {"Na": {"effective_coordination_number": 3.94, "oxygen_bond_angstrom": 2.402, "share_of_its_oxygens_on_Si": 0.33, "share_of_its_oxygens_on_Hf": 0.67}, "Zr": {"effective_coordination_number": 4.85, "oxygen_bond_angstrom": 2.04, "share_of_its_oxygens_on_Si": 0.39, "share_of_its_oxygens_on_Hf": 0.56}}, "Si_O_Si_bridges": 42, "oxygens_on_one_Si": 12, "O_O_bonds": 0}, "structure_from_the_learned_potentials": {"cell_angstrom": [10.5, 10.5, 29.0], "elements": "Si Si O O O O O Si O O Si O O O Si O O O Si O O Si Si O O O O Si O O O O Si O Si O Si O Si O O O O O Si O Si Si Si O O Si Si O O O O O O Si O O O O O Si O Si Si O Si O O O O Hf O Hf Hf Hf O O O O O O Hf Hf Hf O O O Hf Hf Hf O O O O O Hf O O O O Hf Hf O O Hf O Hf O O O Hf Hf O O O Hf Hf O O Hf O Hf Hf O Hf O Hf O O O O O O O O O O O O O Na O O Zr Na Zr O Zr O Na O O O Na Zr O O", "tags": "000111010100000011001001000110110001111011011111100000000101101100010110222122122112112112122112112122221111222212121212121111222122111111112222111111111111111111", "positions_angstrom": [[7.484, 8.54, 6.333], [7.099, 0.85, 6.322], [1.597, 6.34, 5.991], [5.312, 0.661, 12.096], [5.659, 5.151, 12.228], [9.842, 0.029, 11.744], [4.735, 9.194, 9.0], [3.476, 8.368, 11.756], [6.748, 2.186, 5.456], [3.166, 9.86, 12.409], [2.865, 2.581, 6.458], [6.34, 3.605, 7.566], [8.898, 7.745, 6.38], [1.711, 3.65, 6.022], [1.023, 4.974, 6.633], [5.766, 0.5, 7.222], [1.346, 1.015, 15.072], [7.661, 1.203, 12.003], [5.43, 6.338, 6.097], [4.28, 2.982, 5.818], [6.102, 2.817, 10.796], [6.027, 9.98, 8.472], [9.657, 0.68, 8.152], [9.806, 2.697, 11.552], [5.428, 6.012, 7.712], [2.886, 7.628, 7.948], [1.308, 4.886, 8.235], [2.847, 1.546, 14.98], [1.187, 5.935, 10.688], [9.919, 5.189, 6.441], [6.546, 0.415, 9.705], [0.322, 3.51, 15.856], [6.574, 5.019, 8.349], [10.076, 2.051, 8.946], [5.82, 3.424, 6.025], [1.514, 3.127, 10.231], [6.384, 1.281, 11.045], [3.314, 1.751, 13.413], [1.778, 3.979, 16.319], [6.456, 7.503, 5.667], [3.385, 1.494, 10.64], [9.794, 4.552, 9.698], [7.07, 8.876, 7.882], [2.546, 7.374, 12.666], [5.431, 4.282, 10.916], [6.428, 5.159, 9.929], [9.235, 1.39, 12.306], [3.691, 0.844, 12.116], [9.289, 9.344, 10.735], [3.097, 2.569, 8.058], [2.08, 8.963, 5.862], [1.762, 10.338, 6.692], [2.645, 7.499, 6.343], [8.332, 1.097, 7.342], [2.472, 10.2, 8.136], [7.482, 9.965, 5.522], [10.321, 6.966, 8.392], [2.697, 8.526, 10.334], [4.007, 6.961, 5.654], [0.427, 5.702, 9.316], [5.026, 7.958, 11.715], [2.395, 1.121, 5.938], [9.381, 10.006, 9.236], [3.976, 4.036, 10.205], [0.201, 0.15, 7.022], [9.241, 6.435, 7.27], [7.943, 5.784, 7.962], [10.41, 3.105, 10.101], [3.154, 8.936, 8.87], [7.85, 8.675, 11.111], [2.998, 2.814, 9.706], [5.884, 4.93, 5.369], [5.545, 4.199, 21.614], [5.547, 7.699, 21.608], [8.072, 0.706, 21.808], [0.008, 8.03, 19.526], [8.069, 7.704, 21.805], [4.288, 0.699, 23.192], [5.517, 0.859, 19.528], [9.538, 4.202, 23.203], [2.818, 7.696, 21.798], [2.147, 8.739, 15.65], [3.587, 7.841, 17.928], [0.298, 0.712, 21.61], [6.491, 4.208, 17.958], [4.064, 5.818, 19.335], [4.29, 4.197, 23.197], [9.998, 1.531, 15.717], [6.368, 7.524, 15.553], [5.578, 2.451, 23.571], [6.944, 9.363, 16.059], [0.294, 4.199, 21.62], [9.538, 7.702, 23.192], [7.928, 9.541, 17.879], [0.368, 3.972, 19.488], [3.139, 2.445, 23.626], [9.521, 9.842, 19.34], [9.811, 2.203, 18.841], [0.33, 9.454, 23.554], [8.288, 2.519, 16.308], [1.706, 9.45, 22.087], [0.296, 7.698, 21.61], [2.822, 0.702, 21.801], [3.139, 9.447, 23.612], [8.832, 7.653, 18.401], [3.011, 9.761, 17.145], [5.267, 4.187, 19.555], [9.102, 4.617, 18.687], [8.388, 5.957, 23.625], [9.542, 0.703, 23.195], [5.549, 0.709, 21.612], [1.702, 2.449, 22.1], [2.289, 5.552, 16.131], [5.578, 9.45, 23.559], [4.375, 2.459, 19.217], [6.954, 5.952, 22.097], [0.576, 0.667, 19.434], [8.07, 4.202, 21.817], [1.513, 2.42, 20.063], [3.14, 5.952, 23.623], [5.138, 7.879, 19.354], [6.957, 9.454, 22.095], [1.741, 4.152, 17.982], [6.293, 7.615, 17.806], [7.972, 2.761, 18.2], [6.846, 2.568, 20.027], [4.287, 7.697, 23.187], [1.702, 5.946, 22.099], [8.391, 9.453, 23.623], [2.398, 6.247, 18.156], [0.329, 5.954, 23.571], [6.954, 2.453, 22.102], [4.504, 7.141, 15.144], [2.936, 3.032, 15.702], [6.638, 9.388, 19.873], [9.356, 10.37, 16.686], [6.626, 6.012, 19.946], [7.688, 6.117, 16.123], [1.488, 9.374, 20.02], [4.359, 9.919, 18.79], [8.39, 2.452, 23.631], [5.578, 5.951, 23.564], [0.33, 2.449, 23.574], [2.819, 4.198, 21.814], [3.883, 0.573, 15.824], [6.874, 9.74, 13.03], [7.027, 7.637, 13.707], [1.611, 0.426, 17.791], [0.188, 6.756, 12.212], [9.203, 5.005, 14.744], [6.895, 6.9, 11.913], [8.8, 6.134, 12.206], [2.552, 7.127, 14.679], [6.958, 0.89, 18.081], [10.389, 8.364, 15.912], [0.529, 6.676, 14.22], [0.959, 7.591, 17.879], [10.421, 8.265, 11.043], [6.224, 1.089, 15.848], [7.683, 5.995, 18.118], [9.319, 1.505, 13.894], [1.182, 5.937, 19.879]]}, "structure_after_r2SCAN": {"cell_angstrom": [10.5, 10.5, 29.0], "elements": "Si Si O O O O O Si O O Si O O O Si O O O Si O O Si Si O O O O Si O O O O Si O Si O Si O Si O O O O O Si O Si Si Si O O Si Si O O O O O O Si O O O O O Si O Si Si O Si O O O O Hf O Hf Hf Hf O O O O O O Hf Hf Hf O O O Hf Hf Hf O O O O O Hf O O O O Hf Hf O O Hf O Hf O O O Hf Hf O O O Hf Hf O O Hf O Hf Hf O Hf O Hf O O O O O O O O O O O O O Na O O Zr Na Zr O Zr O Na O O O Na Zr O O", "tags": "000111010100000011001001000110110001111011011111100000000101101100010110222122122112112112122112112122221111222212121212121111222122111111112222111111111111111111", "positions_angstrom": [[7.484, 8.54, 6.333], [7.099, 0.85, 6.322], [1.597, 6.34, 5.991], [5.282, 0.711, 12.13], [5.587, 5.197, 12.207], [9.795, 0.012, 11.813], [4.735, 9.194, 9.0], [3.405, 8.421, 11.755], [6.748, 2.186, 5.456], [3.13, 9.908, 12.434], [2.865, 2.581, 6.458], [6.34, 3.605, 7.566], [8.898, 7.745, 6.38], [1.711, 3.65, 6.022], [1.023, 4.974, 6.633], [5.766, 0.5, 7.222], [1.171, 1.16, 14.992], [7.638, 1.234, 11.94], [5.43, 6.338, 6.097], [4.28, 2.982, 5.818], [6.054, 2.848, 10.801], [6.027, 9.98, 8.472], [9.657, 0.68, 8.152], [9.825, 2.686, 11.558], [5.428, 6.012, 7.712], [2.886, 7.628, 7.948], [1.308, 4.886, 8.235], [2.682, 1.672, 14.95], [1.166, 5.955, 10.689], [9.919, 5.189, 6.441], [6.502, 0.437, 9.703], [0.13, 3.648, 15.798], [6.574, 5.019, 8.349], [10.076, 2.051, 8.946], [5.82, 3.424, 6.025], [1.512, 3.139, 10.233], [6.331, 1.31, 11.036], [3.246, 1.823, 13.407], [1.58, 4.113, 16.282], [6.456, 7.503, 5.667], [3.382, 1.516, 10.641], [9.791, 4.551, 9.706], [7.07, 8.876, 7.882], [2.47, 7.43, 12.658], [5.391, 4.313, 10.899], [6.417, 5.164, 9.926], [9.193, 1.409, 12.306], [3.657, 0.892, 12.131], [9.25, 9.365, 10.749], [3.097, 2.569, 8.058], [2.08, 8.963, 5.862], [1.762, 10.338, 6.692], [2.645, 7.499, 6.343], [8.332, 1.097, 7.342], [2.472, 10.2, 8.136], [7.482, 9.965, 5.522], [10.321, 6.966, 8.392], [2.645, 8.59, 10.331], [4.007, 6.961, 5.654], [0.423, 5.701, 9.311], [4.951, 8.007, 11.689], [2.395, 1.121, 5.938], [9.366, 10.031, 9.259], [3.95, 4.067, 10.169], [0.201, 0.15, 7.022], [9.241, 6.435, 7.27], [7.943, 5.784, 7.962], [10.412, 3.103, 10.1], [3.154, 8.936, 8.87], [7.799, 8.714, 11.105], [2.989, 2.826, 9.694], [5.884, 4.93, 5.369], [5.219, 4.354, 21.564], [5.221, 7.855, 21.558], [7.746, 0.861, 21.758], [-0.259, 8.177, 19.463], [7.743, 7.859, 21.755], [3.962, 0.854, 23.141], [5.264, 1.003, 19.464], [9.212, 4.357, 23.153], [2.492, 7.851, 21.748], [1.946, 8.873, 15.611], [3.297, 8.001, 17.938], [-0.028, 0.867, 21.56], [6.226, 4.356, 17.896], [3.787, 5.936, 19.27], [3.964, 4.352, 23.147], [9.837, 1.658, 15.713], [6.18, 7.643, 15.504], [5.252, 2.606, 23.521], [6.77, 9.485, 15.978], [-0.032, 4.355, 21.57], [9.212, 7.858, 23.142], [7.7, 9.697, 17.814], [0.093, 4.126, 19.426], [2.813, 2.6, 23.576], [9.245, 10.0, 19.294], [9.567, 2.364, 18.716], [0.004, 9.609, 23.504], [8.084, 2.652, 16.24], [1.38, 9.605, 22.037], [-0.03, 7.853, 21.56], [2.496, 0.858, 21.751], [2.813, 9.602, 23.562], [8.552, 7.803, 18.392], [2.738, 9.916, 17.116], [4.995, 4.32, 19.488], [8.818, 4.762, 18.667], [8.062, 6.113, 23.575], [9.216, 0.858, 23.145], [5.223, 0.865, 21.562], [1.376, 2.605, 22.05], [2.104, 5.677, 16.108], [5.252, 9.606, 23.509], [4.112, 2.596, 19.16], [6.628, 6.107, 22.047], [0.292, 0.825, 19.373], [7.744, 4.358, 21.767], [1.21, 2.571, 20.022], [2.814, 6.107, 23.573], [4.878, 8.022, 19.298], [6.631, 9.609, 22.045], [1.479, 4.289, 17.941], [6.019, 7.751, 17.744], [7.709, 2.909, 18.113], [6.576, 2.72, 19.971], [3.961, 7.852, 23.137], [1.376, 6.102, 22.049], [8.065, 9.608, 23.573], [2.132, 6.393, 18.117], [0.003, 6.109, 23.521], [6.628, 2.608, 22.052], [4.318, 7.255, 15.14], [2.742, 3.166, 15.667], [6.346, 9.542, 19.844], [9.152, 10.501, 16.654], [6.33, 6.168, 19.904], [7.48, 6.237, 16.102], [1.204, 9.537, 19.965], [4.102, 10.084, 18.724], [8.064, 2.607, 23.581], [5.252, 6.106, 23.513], [0.004, 2.604, 23.524], [2.493, 4.354, 21.764], [3.676, 0.709, 15.849], [6.871, 9.803, 13.04], [6.9, 7.685, 13.683], [1.303, 0.587, 17.711], [0.095, 6.742, 12.185], [8.986, 5.136, 14.703], [6.808, 6.947, 11.888], [8.696, 6.158, 12.198], [2.377, 7.25, 14.657], [6.712, 1.032, 18.013], [10.175, 8.507, 15.791], [0.377, 6.775, 14.196], [0.683, 7.734, 17.814], [10.369, 8.266, 11.034], [6.046, 1.219, 15.726], [7.413, 6.142, 18.083], [9.178, 1.56, 13.895], [0.901, 6.094, 19.832]]}, "run_times": ["melt and quench of 2 cells with the learned potential PET-MAD, 64 runs (162 atoms): 2,088 to 6,656 s each on 4 vCPUs (AMD EPYC, Intel Xeon).", "r²SCAN relaxation, 127 runs (162 atoms): 109 to 982 s each on 16 vCPUs (AMD EPYC, Intel Xeon).", "HSE06 single point, 4 runs (162 atoms): 477 to 1,001 s each on 16 vCPUs (AMD EPYC, Intel Xeon)."]}